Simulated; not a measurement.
{"formula": "NiGa2VO6", "space_group": "C2/c", "property": "band gap and magnetic moments under pressure", "method": {"name": "r²SCAN+U (U = 2.4 eV on Ni and 1 eV on V), from cells of slightly less and more volume with the shape and atoms relaxed, at 0 K", "program": "dft", "known_error": "In our tests of r²SCAN on nine mostly stiff crystals without moments, the gap's dE/d ln V was on average 1.0 eV from the measured one and its dE/dP 7 meV per GPa, though a soft crystal's error per GPa can be many times that, and those tests say nothing of a magnet's slopes."}, "notes": ["The remaining notes are on the crystal's structure and ground state.", "In our tests on oxides, the gap in r²SCAN with a U missed measured ones by 0.5 eV on average, and was about as often too wide as too narrow.", "r²SCAN+U can choose the wrong magnetic order, or give one to a crystal that really has none."], "structure": {"cell": {"a": 9.537, "b": 8.871, "c": 5.123, "beta": 99.75}, "sites": [["Ni", "4e", 0, 0.0873, 0.25], ["Ga", "8f", 0.1907, 0.4075, 0.3054], ["V", "4e", 0, 0.7407, 0.25], ["O", "8f", 0.104, 0.259, 0.0863], ["O", "8f", 0.1133, 0.0935, 0.6308], ["O", "8f", 0.1338, 0.4131, 0.6326]], "relaxed_in": "r²SCAN+U (U = 2.4 eV on Ni and 1 eV on V)", "starting_structure": "a calculated one from the Alexandria database"}, "values": {"gap_slope_with_pressure_meV_per_GPa": -11.3, "gap_slope_with_log_volume_eV": 1.98, "least_direct_gap_slope_with_log_volume_eV": 2.14, "log_moment_slope_with_log_volume": 0.21, "hydrostatic_bulk_modulus_GPa": 175}, "ground_state": {"method": "r²SCAN+U", "program": "dft", "energy_above_hull_meV_per_atom": 45, "band_gap_eV": 1.53, "magnetic_order": "antiferromagnetic"}, "notes_on_the_results": {"notes": ["With 2% less and more volume (steps of 0.02 in ln V), and the shape and atoms relaxed, in the same magnetic order, the pressure changes by +3.67 and −3.35 GPa, which is a bulk modulus of 175 GPa. Each 1% of volume changes a by 0.37%, b by 0.39% and c by 0.26%, and the angles too.", "The r²SCAN+U gap changes by −38 meV when squeezed and by +41 meV when stretched, so dE/d ln V is 1.98 eV and dE/dP is −11.3 meV per GPa.", "The least direct gap changes by −41 meV when squeezed and by +44 meV when stretched, so its dE/d ln V is 2.14 eV and its dE/dP is −12.2 meV per GPa.", "The integral of the spin density's size, which is 0.31 μB per atom, changes by −0.41% when squeezed and by +0.43% when stretched, so d ln m/d ln V is 0.21."]}, "run_times": {"this_property": ["r²SCAN+U relaxation in a fixed cell, 9 runs (40 atoms, 96 k-points, spin-polarised): from 83 s (2 steps) to 2.9 min (5 steps) on 16 vCPUs, summing to 20 min.", "r²SCAN+U single point with band energies, 3 runs (40 atoms, 96 k-points, bands at 42 k-points, spin-polarised): 55 to 67 s each on 16 vCPUs (AMD EPYC), summing to 3.0 min.", "Together these used 6.0 vCPU-hours."]}}